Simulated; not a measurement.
{"series": "Wet etching of GeH₂(GeH₃)–GeH₃, with 1 further water molecule", "what_changes": "the etchant", "about": "These values are gathered from the members' own records, and the series may have further members that aren't given here. A pair of members is compared in the methods that have both. The methods disagree on it if two put it in opposite orders, each by more than any stated margin, and it's otherwise too close to tell if one is within that margin. Signs are counted likewise. A percentage is null where the mean size is within the margin. Agreement between methods doesn't show that they're right.", "quantities": [{"quantity": "the free-energy barrier at 25 °C, in kJ/mol, as the largest rise from the separate reactants, their complex or an intermediate", "methods_and_checks": ["Each cluster is a free molecule, whose name gives the bond that breaks after a dash, or as atoms 1 and 2 of its SMILES, and one step's rate isn't a film's etch rate. The functionals' values are def2-TZVPD single points by PySCF 2.15.1, in SMD water unless another continuum is named, on B3LYP-D4's structures, which a learned potential proposed, and with B3LYP-D4's vibrations. Any CCSD(T) is Psi4 1.11's DLPNO, with MP2's correction to the basis limit and ωB97M-V's solvation. The separate reactants are the cluster alone, and the etchant with its waters, each at 1 mol/L but for water, which is pure. Every method's barrier is along the path whose top is the lowest found by ωB97M-V, though it may start from a minimum beside that path, and every method's highest free energy is on that same path, which needn't be the lowest by the other methods. These calculations missed their check against measurements. ωB97M-V's barriers are 13 kJ/mol (17%) off on average for molecules in water, and order 49 of 53 clearly different pairs rightly, but its differences are about as far off as the measured ones are large. Against films' etch rates it's 27 kJ/mol (30%) off for Si, Ge and their compounds, and 44 (54%) too low for metals' oxides. It orders only 24 of 35 clear pairs of films rightly, and wrongly makes nitride faster than silica in dilute HF, and Ge slower than Si in H₂O₂.", {"for": ["OH⁻", "F⁻", "HF₂⁻", "HO₂⁻, as an oxidant"], "about": "The continuum alone hydrates a small ion too weakly, so with few waters the separate reactants lie too high, by tens of kJ/mol where there are none, and the levels above them are too low. The barrier can still be much higher, with so little water to carry a proton or hydrate the group that leaves."}, {"for": ["OH⁻"], "about": "Water's own path also runs in such a bath, so a barrier above water's doesn't mean that this etchant slows the step."}, {"for": ["H₂O₂, as an oxidant", "HO₂⁻, as an oxidant"], "about": "In our oxidations by peroxides, ωB97M-V is on average 14 kJ/mol (about 12% of the barrier) above CCSD(T) at 100 highest saddles whose O–O is over 1.7 Å, by up to 49, but on average level with it at 292 shorter ones. So a barrier with a long O–O is probably too high, and its choice between two mechanisms with unlike O–O lengths is unreliable."}, {"for": ["H₂O₂, as an oxidant", "HO₂⁻, as an oxidant"], "about": "The products' complex is the lowest oxidised form that was found, which may lie further steps beyond the last saddle."}], "members": [{"member": "water", "note": "Direct. Its record lists a doubt.", "ωB97M-V": 191.4, "PBE0-D3(BJ)": 186.7, "r²SCAN-D4": 183.2, "LC-ωPBE-D3(BJ)": 209.0, "ωB97M-V in C-PCM": 192.0}, {"member": "OH⁻", "note": "Direct.", "ωB97M-V": 91.3, "PBE0-D3(BJ)": 87.5, "r²SCAN-D4": 74.2, "LC-ωPBE-D3(BJ)": 98.6, "ωB97M-V in C-PCM": 73.2}, {"member": "HF", "note": "Direct.", "ωB97M-V": 201.1, "PBE0-D3(BJ)": 199.4, "r²SCAN-D4": 189.5, "LC-ωPBE-D3(BJ)": 203.0, "ωB97M-V in C-PCM": 226.5}, {"member": "F⁻", "note": "Direct.", "ωB97M-V": 123.1, "PBE0-D3(BJ)": 127.1, "r²SCAN-D4": 109.6, "LC-ωPBE-D3(BJ)": 138.0, "ωB97M-V in C-PCM": 112.3}, {"member": "HF₂⁻", "note": "Direct. Its record lists a doubt.", "ωB97M-V": 141.0, "PBE0-D3(BJ)": 151.4, "r²SCAN-D4": 143.8, "LC-ωPBE-D3(BJ)": 160.3, "ωB97M-V in C-PCM": 147.6}, {"member": "H₂O₂, as an oxidant", "note": "Oxidation in one step. Its record lists a doubt.", "ωB97M-V": 181.5, "LC-ωPBE-D3(BJ)": 204.9, "ωB97M-V in C-PCM": 185.8}, {"member": "HO₂⁻, as an oxidant", "note": "Oxidation in one step.", "ωB97M-V": 112.8, "PBE0-D3(BJ)": 98.6, "r²SCAN-D4": 70.7, "LC-ωPBE-D3(BJ)": 140.8, "ωB97M-V in C-PCM": 93.8}]}, {"quantity": "the path's highest free energy above the separate reactants at 25 °C, in kJ/mol", "methods_and_checks": ["Each cluster is a free molecule, whose name gives the bond that breaks after a dash, or as atoms 1 and 2 of its SMILES, and one step's rate isn't a film's etch rate. The functionals' values are def2-TZVPD single points by PySCF 2.15.1, in SMD water unless another continuum is named, on B3LYP-D4's structures, which a learned potential proposed, and with B3LYP-D4's vibrations. Any CCSD(T) is Psi4 1.11's DLPNO, with MP2's correction to the basis limit and ωB97M-V's solvation. The separate reactants are the cluster alone, and the etchant with its waters, each at 1 mol/L but for water, which is pure. Every method's barrier is along the path whose top is the lowest found by ωB97M-V, though it may start from a minimum beside that path, and every method's highest free energy is on that same path, which needn't be the lowest by the other methods. These calculations missed their check against measurements. ωB97M-V's barriers are 13 kJ/mol (17%) off on average for molecules in water, and order 49 of 53 clearly different pairs rightly, but its differences are about as far off as the measured ones are large. Against films' etch rates it's 27 kJ/mol (30%) off for Si, Ge and their compounds, and 44 (54%) too low for metals' oxides. It orders only 24 of 35 clear pairs of films rightly, and wrongly makes nitride faster than silica in dilute HF, and Ge slower than Si in H₂O₂.", {"for": ["OH⁻", "F⁻", "HF₂⁻", "HO₂⁻, as an oxidant"], "about": "The continuum alone hydrates a small ion too weakly, so with few waters the separate reactants lie too high, by tens of kJ/mol where there are none, and the levels above them are too low. The barrier can still be much higher, with so little water to carry a proton or hydrate the group that leaves."}, {"for": ["OH⁻"], "about": "Water's own path also runs in such a bath, so a barrier above water's doesn't mean that this etchant slows the step."}, {"for": ["H₂O₂, as an oxidant", "HO₂⁻, as an oxidant"], "about": "In our oxidations by peroxides, ωB97M-V is on average 14 kJ/mol (about 12% of the barrier) above CCSD(T) at 100 highest saddles whose O–O is over 1.7 Å, by up to 49, but on average level with it at 292 shorter ones. So a barrier with a long O–O is probably too high, and its choice between two mechanisms with unlike O–O lengths is unreliable."}, {"for": ["H₂O₂, as an oxidant", "HO₂⁻, as an oxidant"], "about": "The products' complex is the lowest oxidised form that was found, which may lie further steps beyond the last saddle."}], "members": [{"member": "water", "ωB97M-V": 191.4, "PBE0-D3(BJ)": 186.7, "r²SCAN-D4": 183.2, "LC-ωPBE-D3(BJ)": 209.0, "ωB97M-V in C-PCM": 192.0}, {"member": "OH⁻", "ωB97M-V": 91.3, "PBE0-D3(BJ)": 87.5, "r²SCAN-D4": 74.2, "LC-ωPBE-D3(BJ)": 98.6, "ωB97M-V in C-PCM": 73.2}, {"member": "HF", "ωB97M-V": 201.1, "PBE0-D3(BJ)": 199.4, "r²SCAN-D4": 189.5, "LC-ωPBE-D3(BJ)": 203.0, "ωB97M-V in C-PCM": 226.5}, {"member": "F⁻", "ωB97M-V": 123.1, "PBE0-D3(BJ)": 127.1, "r²SCAN-D4": 109.6, "LC-ωPBE-D3(BJ)": 138.0, "ωB97M-V in C-PCM": 112.3}, {"member": "HF₂⁻", "ωB97M-V": 141.0, "PBE0-D3(BJ)": 151.4, "r²SCAN-D4": 143.8, "LC-ωPBE-D3(BJ)": 160.3, "ωB97M-V in C-PCM": 147.6}, {"member": "H₂O₂, as an oxidant", "ωB97M-V": 181.5, "LC-ωPBE-D3(BJ)": 204.9, "ωB97M-V in C-PCM": 185.8}, {"member": "HO₂⁻, as an oxidant", "ωB97M-V": 112.8, "PBE0-D3(BJ)": 98.6, "r²SCAN-D4": 70.7, "LC-ωPBE-D3(BJ)": 140.8, "ωB97M-V in C-PCM": 93.8}]}, {"quantity": "the free energy of the whole reaction with the neutral reagent, between separate molecules with no explicit water at 25 °C, in kJ/mol", "methods_and_checks": ["Each cluster is a free molecule, whose name gives the bond that breaks after a dash, or as atoms 1 and 2 of its SMILES, and one step's rate isn't a film's etch rate. The functionals' values are def2-TZVPD single points by PySCF 2.15.1, in SMD water unless another continuum is named, on B3LYP-D4's structures, which a learned potential proposed, and with B3LYP-D4's vibrations. Any CCSD(T) is Psi4 1.11's DLPNO, with MP2's correction to the basis limit and ωB97M-V's solvation. The separate reactants are the cluster alone, and the etchant with its waters, each at 1 mol/L but for water, which is pure.", "Against eight measured equilibria, ωB97M-V's net reactions are 28 kJ/mol (109%) too favourable for the four in which HF replaces a borate's OH, and 6 (47%) off on average for the rest.", {"for": ["HF"], "about": "Against the NBS tables (Wagman et al., J. Phys. Chem. Ref. Data 11, Suppl. 2, 1982), ωB97M-V in SMD hydrates a lone HF 14 kJ/mol (43%) too weakly, and a water 4 kJ/mol (16%) too strongly, which by itself makes the side with HF too high."}], "members": [{"member": "water", "ωB97M-V": 8.3, "PBE0-D3(BJ)": 20.3, "r²SCAN-D4": 10.3, "LC-ωPBE-D3(BJ)": 12.8, "CCSD(T)": 15.0, "ωB97M-V in C-PCM": 9.5}, {"member": "HF", "ωB97M-V": -25.9, "PBE0-D3(BJ)": -11.1, "r²SCAN-D4": -23.6, "LC-ωPBE-D3(BJ)": -20.6, "CCSD(T)": -14.6, "ωB97M-V in C-PCM": -20.6}, {"member": "H₂O₂, as an oxidant", "ωB97M-V": -341.5, "PBE0-D3(BJ)": -325.2, "r²SCAN-D4": -334.5, "LC-ωPBE-D3(BJ)": -339.6, "CCSD(T)": -347.4, "ωB97M-V in C-PCM": -335.0}], "agreement": {"margin": 4.0, "all methods": {"on_each_member's_sign": {"agree": 3, "disagree": 0}, "on_each_pair's_order": {"agree": 3, "disagree": 0}}, "PBE0-D3(BJ) against ωB97M-V": {"on_each_member's_sign": {"agree": 3, "disagree": 0}, "on_each_pair's_order": {"agree": 3, "disagree": 0}, "mean_difference": 14.4, "mean_absolute_difference_as_percent_of_the_mean_size": 11.5, "mean_absolute_difference_in_changes_between_members_as_percent_of_their_mean_size": 1.2}, "r²SCAN-D4 against ωB97M-V": {"on_each_member's_sign": {"agree": 3, "disagree": 0}, "on_each_pair's_order": {"agree": 3, "disagree": 0}, "mean_difference": 3.77, "mean_absolute_difference_as_percent_of_the_mean_size": 3.0, "mean_absolute_difference_in_changes_between_members_as_percent_of_their_mean_size": 1.4}, "LC-ωPBE-D3(BJ) against ωB97M-V": {"on_each_member's_sign": {"agree": 3, "disagree": 0}, "on_each_pair's_order": {"agree": 3, "disagree": 0}, "mean_difference": 3.9, "mean_absolute_difference_as_percent_of_the_mean_size": 3.1, "mean_absolute_difference_in_changes_between_members_as_percent_of_their_mean_size": 1.0}, "CCSD(T) against ωB97M-V": {"on_each_member's_sign": {"agree": 3, "disagree": 0}, "on_each_pair's_order": {"agree": 3, "disagree": 0}, "mean_difference": 4.03, "mean_absolute_difference_as_percent_of_the_mean_size": 6.4, "mean_absolute_difference_in_changes_between_members_as_percent_of_their_mean_size": 4.9}, "ωB97M-V in C-PCM against ωB97M-V": {"on_each_member's_sign": {"agree": 3, "disagree": 0}, "on_each_pair's_order": {"agree": 3, "disagree": 0}, "mean_difference": 4.33, "mean_absolute_difference_as_percent_of_the_mean_size": 3.5, "mean_absolute_difference_in_changes_between_members_as_percent_of_their_mean_size": 1.5}}}]}